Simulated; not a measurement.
{"formula": "Y2Mo0.75Ti1.25O7", "space_group": "I4_1/a", "property": "random alloy", "of": {"alloy": "Y2(Mo1-xTix)2O7", "x": 0.625}, "method": {"name": "r²SCAN+U (U = 2.7 eV on Mo and 1.4 eV on Ti) on a special quasirandom cell of 88 atoms, at 0 K and without the entropy of mixing; the gap is HSE06's without spin–orbit coupling, from that cell's highest filled level to its lowest empty one", "program": "The DFT code, and icet 4.0 for the arrangement", "known_error": "In our one test on a magnet of a 4d or 5d metal HSE06's gap was about 2 eV wider than the measured one, and in 44 magnetic insulators of 3d metals it missed by 0.7 eV on average."}, "notes": ["The gap is that of one small arrangement, whose outermost levels may lie on a few atoms, so it can differ in a larger cell.", "In our tests two codes' mixing energies differed by up to 1.3 meV per atom, which here would be 0.03 eV in the interaction parameter.", "r²SCAN+U can choose the wrong magnetic order for an end member, or give one to a crystal that really has none.", "The distances are means over each shared site's 6 nearest atoms.", "The formation energy is relative to hcp Y (ferromagnetic in r²SCAN, unlike the real metal; the moments lower that metal by about 40 meV per Y atom), Mo's fitted energy, Ti's fitted energy and O₂'s fitted energy."], "structure": {"origin_choice": 2, "cell": {"a": 7.196, "c": 10.181}, "sites": [["Y", "8c", 0, 0, 0], [{"Mo": 0.375, "Ti": 0.625}, "8d", 0, 0, 0.5], ["O", "4a", 0, 0.25, 0.125], ["O", "8e", 0, 0.25, 0.4166], ["O", "16f", 0.2073, 0.0416, 0.6266]], "relaxed_in": "r²SCAN+U", "starting_structure": "one between the relaxed Y2Mo2O7 and Y2Ti2O7, both begun in the structure of Y2Mo2O7, which is a measured one from the Crystallography Open Database"}, "values": {"band_gap_eV": 1.62, "mixing_energy_meV_per_atom": 5.3, "interaction_parameter_eV_per_shared_site": 0.126, "formation_energy_eV_per_atom": -3.403, "net_spin_moment_μB_per_atom": 0.14, "mean_sizes_of_spin_moments_in_atomic_spheres_μB": {"Mo": 1.1}, "density_g_per_cm3": 5.31, "volume_Å3_per_atom": 11.98, "volume_above_vegards_law_percent": 0.1, "mean_nearest_neighbour_distances_Å": {"Mo–O": 2.03, "Ti–O": 1.97}}, "ground_state": {"method": "r²SCAN+U", "program": "dft", "energy_above_hull_meV_per_atom": 5}, "notes_on_the_results": {"notes": ["The cell's spins were started in the ferromagnetic order that was found for Y2Mo2O7, with its ions' orbitals filled as in the end members. No other start was tried, so a lower state may exist, and a real alloy's spins may be disordered. The mixing energy is taken from each end member's own lowest state, which for Y2Ti2O7 has no moments.", "The structure is the supercell's average, in Y2Mo2O7's symmetry, and the atoms lie up to 0.13 Å from its sites. A learned potential took the relaxation's first steps, and DFT finished it."]}, "run_times": {"this_property": ["r²SCAN+U single point (22 atoms, 4×4×4 k-mesh, spin-polarised): 73 s on 4 vCPUs (AMD EPYC 7571).", "r²SCAN+U search for the lowest filling of the orbitals, 3 runs (22 atoms, 2×2×2 k-mesh, spin-polarised, light settings): 8 s to 5.0 min each on 4 vCPUs, summing to 6.7 min.", "r²SCAN+U single point, 16 runs: from 9 s (22 atoms, 4×4×4 k-mesh, light settings) to 3.3 min (44 atoms, 32 k-points, spin-polarised, light settings) on 4 vCPUs, summing to 13 min.", "r²SCAN+U single point (44 atoms, 32 k-points, spin-polarised, light settings): 63 s on 16 vCPUs (Intel Xeon).", "r²SCAN+U relaxation, 2 runs (spin-polarised): 20 s (22 atoms, 4×4×4 k-mesh, 5 steps) and 5.1 min (44 atoms, 24 k-points, 9 steps) on 4 vCPUs (AMD EPYC).", "r²SCAN+U relaxation, 6 runs (spin-polarised): from 4 s (22 atoms, 5×5×5 k-mesh, 2 steps) to 11 s (44 atoms, 108 k-points, 2 steps) on one H100 GPU, summing to 40 s.", "r²SCAN+U relaxation (22 atoms, 4×4×4 k-mesh, spin-polarised, 8 steps): 20 s on 16 vCPUs (Intel Xeon 6975P-C).", "r²SCAN+U single point with band energies (22 atoms, 6×6×6 k-mesh, bands at 82 k-points, spin-polarised): 25 s on 16 vCPUs (AMD EPYC).", "r²SCAN+U single point with band energies (22 atoms, 6×6×6 k-mesh, bands at 29 k-points, spin-polarised): 4 s on one H100 GPU.", "The learned potential PET-MAD, first guess at the structure, which DFT may not use (22 atoms): 12 s on 4 vCPUs (AMD EPYC).", "r²SCAN+U single point, 2 runs (22 atoms, spin-polarised): 16 s (3×3×3 k-mesh) and 24 s (4×4×4 k-mesh) on 4 vCPUs (AMD EPYC).", "r²SCAN+U single point (88 atoms, 45 k-points, spin-polarised): 5.8 min on 16 vCPUs (AMD EPYC).", "r²SCAN+U relaxation, 3 runs: from 9 s (22 atoms, 4×4×4 k-mesh, 5 steps) to 6.7 min (88 atoms, 3×3×3 k-mesh, spin-polarised, 4 steps) on 16 vCPUs (AMD EPYC), summing to 7.0 min.", "r²SCAN+U relaxation (22 atoms, 3×3×3 k-mesh, 5 steps): 16 s on 4 vCPUs (AMD EPYC).", "r²SCAN+U single point with band energies, 4 runs: from 8 s (22 atoms, 144 k-points, bands at 11 k-points) to 7.9 min (88 atoms, 45 k-points, bands at 37 k-points, spin-polarised) on 16 vCPUs (AMD EPYC), summing to 16 min.", "The learned potential PET-OMat, relaxations of the shaken end members, with the choice of their supercell (88 atoms): 1.9 min on 4 vCPUs (AMD EPYC).", "icet and the learned potential PET-OMat, search for a special quasirandom structure, and its relaxation to start DFT from (88 atoms): 2.0 min on 4 vCPUs (AMD EPYC).", "r²SCAN+U relaxation, unconverged (88 atoms, 3×3×3 k-mesh, spin-polarised, 6 steps): 13 min on 16 vCPUs (AMD EPYC).", "HSE06 single point, 2 runs (88 atoms, 8 k-points, spin-polarised): 3.9 to 4.1 min each on 32 vCPUs (AMD EPYC).", "PBEsol+U single point, 2 runs (88 atoms, 4 k-points, spin-polarised): 22 to 25 s each on 16 vCPUs (AMD EPYC).", "PBEsol+U search for the lowest filling of the orbitals (88 atoms, 4 k-points, spin-polarised, light settings): 9.8 min on 16 vCPUs (AMD EPYC).", "Together these used 21 vCPU-hours and 44 s of an H100.", "Its runs, timed or not, include those on its pure end members."]}}